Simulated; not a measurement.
{"formula": "Ba2UCmO6", "space_group": "Fm-3m", "property": "Bader charges", "method": {"name": "r²SCAN+U (U = 1 eV on uranium), with Bader's analysis of the density", "program": "our DFT code", "known_error": "In our tests on over 100 crystals, our DFT code's and VASP's mean charges of an element differed by 0.01 e in the median, and by about 0.3 e at most, in perchlorates, where our DFT code's match a calculation with all the electrons."}, "notes": ["A Bader charge is not an oxidation state: in a salt it's usually smaller, and in an alloy it also counts how the atoms share the space.", "Our own script averages the atoms' charges, and gives any maximum of the density on a bond between two like atoms of a non-metal or metalloid to those atoms.", "The values leave out spin–orbit coupling.", "The remaining notes are on the crystal's structure and ground state.", "Nearly all the compounds of Cm from which the hull is built are copies of like elements' compounds, so a missing competing phase is likelier than usual.", "The ground state's moments on uranium are the spins alone, without the orbital moments that spin–orbit coupling brings. The real moments on uranium, and their order, may be quite different, or they may vanish.", "In our tests on UO₂, CeO₂ and CeF₃, the gap in r²SCAN+U was about 1 to 3 eV too narrow (against the measured gaps in Chen and Kaltsoyannis, J. Phys. Chem. C 126, 11426, 2022; Lukens et al., Chemical Science, 2023; and Itoh et al., Journal of Luminescence, 2009).", "With spin–orbit coupling a gap in r²SCAN+U is usually too narrow, so it needn't be nearer the real one than the gap without.", "r²SCAN+U can choose the wrong magnetic order, or give one to a crystal that really has none."], "caution": "The crystal's structure or ground state is in some doubt; see the notes after the results.", "values": {"mean_charges_e": {"Ba": 1.6, "U": 2.75, "Cm": 2.07, "O": -1.34}, "mean_basin_volumes_Å3": {"Ba": 25.6, "U": 14.8, "Cm": 16.4, "O": 15.4}}, "structure": {"cell": {"a": 8.878}, "sites": [["Ba", "8c", 0.25, 0.25, 0.25], ["U", "4a", 0, 0, 0], ["Cm", "4b", 0.5, 0.5, 0.5], ["O", "24e", 0.2416, 0, 0]], "relaxed_in": "r²SCAN+U (U = 1 eV on uranium)", "starting_structure": "a guess, made by putting other elements into another crystal's structure, with its cell estimated from like compounds, by learned potentials and a fit to DFT's volumes"}, "ground_state": {"method": "r²SCAN+U", "program": "our DFT code", "energy_above_hull_meV_per_atom": 0, "magnetic_order": "ferromagnetic"}, "notes_on_the_results": {"notes": ["The remaining notes are on the crystal's structure and ground state.", "One compound that might be among its lowest competing phases, Ba₁₇U₁₁O₄₂ (from the Materials Project, space group P-1, with 70 atoms in its primitive cell), went uncalculated, so the energy above the hull may be too low."]}, "run_times": {"this_property": ["Our DFT code, r²SCAN+U single point with Bader charges (10 atoms, 6×6×6 k-mesh, spin-polarised): 31 s on 4 vCPUs (Intel Xeon)."]}}